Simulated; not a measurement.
{"formula": "AgAlS2", "space_group": "I-42d", "property": "electric field gradients and quadrupole couplings", "method": {"name": "r²SCAN", "program": "dft", "known_error": "In our tests on 74 crystals, 83 quadrupole couplings of various elements lay typically 10% from the measured ones, and within 25% four times in five, though small ones can be far off."}, "notes": ["The gradients are for atoms at rest. Vzz is the tensor's principal value of largest size. A coupling is the size of eQVzz/h, for the isotope's tabulated quadrupole moment Q (Stone, IAEA, INDC(NDS)-0833, 2021).", "The remaining notes are on the crystal's structure and ground state.", "r²SCAN puts Cu's and Ag's filled d levels too high, so such a compound's gap is typically 0.6 to 1.1 eV too narrow, and can close."], "caution": "Some of these results are doubtful; see the notes after them.", "values": {"sites": {"Ag": {"Vzz_1e21_V_per_m2": 5.22, "asymmetry": 0.0}, "Al": {"Vzz_1e21_V_per_m2": -0.115, "asymmetry": 0.0, "Vzz_axis": "along c", "isotope": "27Al", "quadrupole_coupling_size_MHz": 0.406, "highest_NQR_line_MHz": 0.122}, "S": {"Vzz_1e21_V_per_m2": -4.42, "asymmetry": 0.87, "isotope": "33S", "quadrupole_coupling_size_MHz": 7.42, "highest_NQR_line_MHz": 4.15}}}, "structure": {"cell": {"a": 5.731, "c": 10.342}, "sites": [["Ag", "4a", 0, 0, 0], ["Al", "4b", 0, 0, 0.5], ["S", "8d", 0.2952, 0.25, 0.125]], "relaxed_in": "r²SCAN", "starting_structure": "a measured one from the Crystallography Open Database"}, "ground_state": {"method": "r²SCAN", "program": "dft", "energy_above_hull_meV_per_atom": 0, "magnetic_order": "none"}, "notes_on_the_results": {"notes": ["By Löwdin's projections, Al's p orbital along the axis of Vzz holds 0.54 electrons, and the two across it 0.53 each on average. These counts move charge from anions to cations, so they compare only between sites with like neighbours, and to about 0.03 electron. So small an imbalance says little about the gradient.", "Where the asymmetry is near 1, Vzz's sign and axis say little."]}, "run_times": {"this_property": ["r²SCAN single point with electric field gradients (8 atoms, 245 k-points): 9 s on 4 vCPUs (Intel Xeon).", "r²SCAN single point (8 atoms, 245 k-points): 12 s on 4 vCPUs (Intel Xeon).", "Together these used 84 vCPU-seconds."]}}